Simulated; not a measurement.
{"formula": "Ga2S3", "space_group": "Cc", "property": "large polarons", "method": {"name": "r²SCAN, by Fröhlich's model and Feynman's solution of it, from the band masses, the Born charges and the vibrations at Γ", "program": "dft", "known_error": "In our tests on six simple semiconductors and halides, the electrons' coupling lay within 20% of the value that follows from measurements in five (listed by Devreese, arXiv:cond-mat/0004497) and was half of it in CuCl (whose measured phonon we took from memory), and holes, edges of d or f bands and compounds of Pb, Bi or Po weren't tested."}, "notes": ["Masses are in electron masses, at the polar phonons' energy from each band edge, and α is the Fröhlich coupling. The model leaves out short-range forces, which can trap a carrier whatever its α.", "Here k is in the reciprocal vectors of the cell that is given.", "The remaining notes are on the crystal's structure and ground state.", "A crystal with this formula and space group has been made, but this one began from another, predicted structure, and needn't have the same arrangement of atoms.", "The gap in r²SCAN is typically 20 to 30% too narrow, by our tests."], "values": {"electron_frohlich_coupling": 0.719, "electron_polaron_binding_meV": 26, "electron_polaron_mass_m_e": 0.32, "hole_frohlich_coupling": 1.53, "hole_polaron_binding_meV": 58, "hole_polaron_mass_m_e": 1.7, "mean_longitudinal_polar_phonon_meV": 36}, "structure": {"cell": {"a": 6.416, "b": 11.271, "c": 6.377, "beta": 108.69}, "sites": [["Ga", "4a", 0, 0.0841, 0], ["Ga", "4a", 0.0325, 0.2531, 0.5038], ["S", "4a", 0.1381, 0.413, 0.3655], ["S", "4a", 0.1489, 0.251, 0.8872], ["S", "4a", 0.1527, 0.0795, 0.3826]], "relaxed_in": "r²SCAN", "starting_structure": "a calculated one from the Materials Project"}, "ground_state": {"method": "r²SCAN", "program": "dft", "energy_above_hull_meV_per_atom": 0, "magnetic_order": "none"}, "notes_on_the_results": {"notes": ["ε∞ is 5.57 and ε₀ is 9.08, and 1/ε∞ − 1/ε₀, as a mean over directions, is 0.0690. The longitudinal polar modes that screen most lie between 16 and 52 meV. One mean stands for them only roughly.", "Electrons, at Γ: the conductivity mass is 0.28, and α uses ⟨√m⟩² = 0.28. Summed over the polar modes, α is 0.72, and with a mean phonon of 36 meV the length √(ħ/2mω) is 19.5 Å. The polaron is bound by 26.4 meV, and its mass is 0.32.", "Holes, at Γ: the conductivity mass is 1.0, and α uses ⟨√m⟩² = 1.4. Summed over the polar modes, α is 1.53, and with a mean phonon of 37 meV the length √(ħ/2mω) is 8.7 Å. The polaron is bound by 58.3 meV, and its mass is 1.7. With the band's anisotropy, the coupling adds to the polaron's mass, to first order, as α = 2.60 would in a round band. By direction and band, the masses run from about 0.27 to 7.5 or more, so one mass stands for them only roughly. The band is no ellipsoid, and by a rough estimate its warping could change the polaron's mass by a tenth to a fifth. Another valley at the zone-boundary point k = (0, 1, 0), 0.06 eV further from the gap, is left out.", "Each band within 0.12 eV of an edge is calculated out to 0.4 Å⁻¹ from it, and interpolated smoothly between the calculated directions. The conductivity mass is from the carriers' mean squared speed in those bands, by Boltzmann's weights. Their kT is set to two fifths of the phonons' energy, so that a parabolic band's current would be carried at that energy.", "For the coupling and the range of masses, a band is taken as a parabola in each direction, which understates α and the polaron's mass where it flattens further out. Where it doesn't reach the phonons' energy, the parabola is fitted where it comes nearest to that, and is rough. In the coupling, a split-off band counts by its Boltzmann factor at 300 K, or is left out if it's over 0.04 eV away and flat in some direction. A polaron's mass is the conductivity mass times the factor that Feynman's whole solution gives for the ellipsoid that best fits its band."]}, "run_times": {"this_property": ["r²SCAN DFPT Γ-point phonons, permittivity and Born charges with their ground state (10 atoms, 80 k-points, further k-points of its own for the field's response): 62 s on 16 vCPUs (AMD EPYC).", "r²SCAN single point with band energies (10 atoms, 36 k-points, bands at 105 k-points): 13 s on 16 vCPUs (Intel Xeon).", "r²SCAN single point with band energies, 4 runs (10 atoms, 36 k-points): from 12 s (bands at 9 k-points) to 16 s (bands at 15 k-points) on 4 vCPUs (Intel Xeon), summing to 57 s.", "r²SCAN single point with band energies (10 atoms, 36 k-points, bands at 169 k-points): 36 s on 4 vCPUs (Intel Xeon).", "Together these used 26 vCPU-minutes."]}}